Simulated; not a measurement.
{"formula": "C20H17NO2", "space_group": "P1", "property": "refractive index and optical absorption", "method": {"name": "r²SCAN+rVV10 by independent particles, moved to HSE06's gap, without excitons, local fields, phonons or spin–orbit coupling", "program": "dft", "known_error": "In our tests on three crystals of molecules or rare-gas atoms the refractive index was 6 to 9% too high, partly because their relaxed cells are denser than the measured ones."}, "notes": ["Local fields, which are strong in a molecule or a molecular ion, would lower the index most along its bonds, and can halve the birefringence, though they hardly changed a carbonate's.", "The onsets rest on HSE06's gap, which is too narrow in such crystals, and leave out excitons, which lower a real edge and so take back much of that error, or reverse it. In our two tests, that gap lay 0.3 and 0.4 eV above the measured edge of absorption.", "Coordinates of k are in the reciprocal axes of the conventional cell.", "The remaining notes are on the crystal's structure and ground state.", "In a crystal of molecules, the gap in r²SCAN+rVV10 was typically 35 to 45% narrower than by G₀W₀ in our tests."], "values": {"refractive_index_at_long_wavelengths": 1.89, "electronic_permittivity": 3.58, "refractive_index_at_589_nm": 2.0, "refractive_index_at_589_nm_by_polarisation": {"at 12° from a": 1.56, "at 28° from b": 2.1, "at 41° from c": 2.27}, "birefringence_at_long_wavelengths": 0.549, "birefringence_at_589_nm": 0.703, "abbe_number": 9.3, "onset_of_direct_absorption_at_1_per_μm_eV": 3.32, "onset_above_band_gap_eV": 0.04, "onset_of_direct_absorption_at_10_per_μm_eV": 3.34, "direct_absorption_at_589_nm_per_μm": 0, "efficiency_of_an_ideal_solar_cell_0.5_μm_thick_by_direct_absorption_percent": 2.1}, "structure": {"cell": {"a": 7.024, "b": 10.581, "c": 10.362, "alpha": 69.91, "beta": 79.85, "gamma": 80.49}, "sites": [["C", "1a", 0, 0, 0], ["C", "1a", -0.0179, 0.3352, 0.6175], ["C", "1a", 0.0006, 0.7984, 0.2002], ["C", "1a", 0.0678, 0.1211, 0.688], ["C", "1a", 0.0827, 0.9227, 0.9126], ["C", "1a", 0.0866, 0.7186, 0.12], ["C", "1a", 0.0949, 0.1665, 0.5434], ["C", "1a", 0.113, 0.9823, 0.7635], ["C", "1a", 0.1274, 0.78, 0.9743], ["C", "1a", 0.127, 0.5687, 0.1851], ["C", "1a", 0.167, 0.084, 0.4635], ["C", "1a", 0.1902, 0.895, 0.6829], ["C", "1a", 0.1869, 0.0993, 0.3125], ["C", "1a", 0.2079, 0.6988, 0.8887], ["C", "1a", 0.215, 0.95, 0.5372], ["C", "1a", 0.2384, 0.754, 0.7485], ["C", "1a", 0.2645, 0.2269, 0.2105], ["C", "1a", 0.316, 0.9672, 0.3131], ["C", "1a", 0.3595, 0.3698, 0.8231], ["C", "1a", 0.4158, 0.2226, 0.8208], ["C", "1a", 0.4643, 0.3847, 0.598], ["C", "1a", 0.4867, 0.2484, 0.6698], ["C", "1a", 0.4944, 0.5858, 0.3908], ["C", "1a", 0.519, 0.4428, 0.4541], ["C", "1a", 0.5511, 0.6433, 0.2532], ["C", "1a", 0.569, 0.1417, 0.914], ["C", "1a", 0.5682, 0.1672, 0.5898], ["C", "1a", 0.6038, 0.3567, 0.3737], ["C", "1a", 0.6239, 0.2156, 0.447], ["C", "1a", 0.6363, 0.5629, 0.1676], ["C", "1a", 0.6604, 0.7762, 0.9588], ["C", "1a", 0.6647, 0.4187, 0.2275], ["C", "1a", 0.693, 0.6255, 0.0238], ["C", "1a", 0.6786, 0.9989, 0.5147], ["C", "1a", 0.7319, 0.8539, 0.5307], ["C", "1a", 0.7528, 0.3416, 0.141], ["C", "1a", 0.7798, 0.5453, 0.9441], ["C", "1a", 0.8099, 0.404, 0.002], ["C", "1a", 0.9169, 0.4792, 0.6009], ["C", "1a", 0.9559, 0.9384, 0.1406], ["H", "1a", 0.0404, 0.5325, 0.5963], ["H", "1a", 0.0383, 0.516, 0.148], ["H", "1a", 0.0413, 0.0952, 0.2906], ["H", "1a", 0.0936, 0.5392, 0.2974], ["H", "1a", 0.1787, 0.3155, 0.2298], ["H", "1a", 0.2435, 0.5911, 0.9369], ["H", "1a", 0.208, 0.3895, 0.8649], ["H", "1a", 0.2793, 0.5321, 0.1608], ["H", "1a", 0.2818, 0.9203, 0.2428], ["H", "1a", 0.2975, 0.6908, 0.6846], ["H", "1a", 0.2527, 0.2337, 0.1046], ["H", "1a", 0.2861, 0.1694, 0.8496], ["H", "1a", 0.4164, 0.2295, 0.2189], ["H", "1a", 0.4701, 0.9836, 0.2921], ["H", "1a", 0.4293, 0.6484, 0.4543], ["H", "1a", 0.455, 0.3964, 0.8803], ["H", "1a", 0.5113, 0.1186, 0.0234], ["H", "1a", 0.505, 0.8123, -0.0408], ["H", "1a", 0.5309, 0.7523, 0.2068], ["H", "1a", 0.6214, 0.0464, 0.8942], ["H", "1a", 0.633, 0.7931, 0.6134], ["H", "1a", 0.693, 0.1986, 0.8929], ["H", "1a", 0.729, 0.8071, 0.8515], ["H", "1a", 0.721, 0.8283, 0.0139], ["H", "1a", 0.7746, 0.2326, 0.1851], ["H", "1a", 0.7234, 0.8367, 0.4343], ["H", "1a", 0.8274, 0.594, 0.835], ["H", "1a", 0.8806, 0.8209, 0.5569], ["H", "1a", 0.8502, 0.5278, 0.5059], ["H", "1a", 0.8777, 0.3433, 0.9368], ["H", "1a", 0.8851, 0.9986, 0.2056], ["H", "1a", 0.8104, 0.487, 0.6888], ["H", "1a", 0.9663, 0.108, 0.9545], ["H", "1a", 0.9683, 0.7507, 0.3113], ["O", "1a", 0.0399, 0.3026, 0.4983], ["O", "1a", 0.2823, 0.8725, 0.4535], ["O", "1a", 0.3848, 0.4612, 0.6803], ["O", "1a", 0.6041, 0.0296, 0.6332], ["N", "1a", -0.0048, 0.2337, 0.7304], ["N", "1a", 0.6929, 0.1031, 0.4036]], "relaxed_in": "r²SCAN+rVV10", "starting_structure": "a measured one from the Crystallography Open Database"}, "ground_state": {"method": "r²SCAN+rVV10", "program": "dft", "energy_above_hull_meV_per_atom": 166, "magnetic_order": "none"}, "notes_on_the_results": {"notes": ["Every transition is moved up by 0.66 eV, which makes the least direct gap 3.32 eV, as in HSE06. The band gap in HSE06 is 3.28 eV, and without phonons nothing is absorbed between the two.", "The transition across r²SCAN+rVV10's least direct gap, at a point near k = (−0.14, 0.29, 0.06), is allowed: its Kane energy 2|p|²/m is 1.05 eV, as a mean over polarisations.", "Some polarisation reaches 1 per μm at 3.32 eV, and at 3.48 eV all of them do, a spread of 0.16 eV. The first polarisation lies at 46° from c and the last at 21° from a, 88° apart.", "Up to 10 eV, the mean ε₂, smoothed by 0.1 eV, has 5 peaks, of which the lowest in energy and the most prominent are 4.4 at 3.8 eV, 4.2 at 4.3 eV, 3.9 at 5.2 eV and 2.0 at 6.7 eV.", "The remaining notes are on the crystal's structure and ground state.", "Its volume ends 7% smaller than in the measured structure from which it began. The calculation leaves out thermal and zero-point expansion."]}, "run_times": {"this_property": ["HSE06 single point with band energies (80 atoms, 12 k-points, bands at 8 k-points): 72 s on 32 vCPUs (Intel Xeon).", "r²SCAN+rVV10 single point with independent-particle optics (80 atoms, 24 k-points, 294 bands, k·p interpolation between the k-points): 2.1 min on 16 vCPUs (Intel Xeon).", "r²SCAN+rVV10 single point with independent-particle optics (80 atoms, 24 k-points, 1 k-point for the optics, 108 empty bands): 44 s on 16 vCPUs (AMD EPYC).", "Together these used 84 vCPU-minutes."]}}